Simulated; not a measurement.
{"formula": "MgPd2", "space_group": "Pnma", "property": "electric field gradients and quadrupole couplings", "method": {"name": "r²SCAN", "program": "our DFT code", "known_error": "In our tests on 74 crystals, 83 quadrupole couplings of various elements lay typically 10% from the measured ones, and within 25% four times in five, though small ones can be far off."}, "notes": ["The gradients are for atoms at rest. Vzz is the tensor's principal value of largest size. A coupling is the size of eQVzz/h, for the isotope's tabulated quadrupole moment Q (Stone, IAEA, INDC(NDS)-0833, 2021). A site's number counts its element's sites in the structure's order."], "caution": "Some of these results are doubtful; see the notes after them.", "values": {"sites": {"Mg": {"Vzz_1e21_V_per_m2": 0.38, "asymmetry": 0.55, "Vzz_axis": "at 63° to its shortest bond (to Pd)", "isotope": "25Mg", "quadrupole_coupling_size_MHz": 1.81, "highest_NQR_line_MHz": 0.516}, "Pd1": {"Vzz_1e21_V_per_m2": -5.23, "asymmetry": 0.41, "isotope": "105Pd", "quadrupole_coupling_size_MHz": 83.4, "highest_NQR_line_MHz": 24.3}, "Pd2": {"Vzz_1e21_V_per_m2": 4.97, "asymmetry": 0.62, "isotope": "105Pd", "quadrupole_coupling_size_MHz": 79.4, "highest_NQR_line_MHz": 22.3}}}, "structure": {"cell": {"a": 5.47, "b": 4.145, "c": 8.09}, "sites": [["Mg", "4c", 0.1663, 0.25, 0.0978], ["Pd", "4c", 0.0695, 0.25, 0.7642], ["Pd", "4c", 0.157, 0.25, 0.4272]], "relaxed_in": "r²SCAN", "starting_structure": "a calculated one from the Materials Project"}, "ground_state": {"method": "r²SCAN", "program": "our DFT code", "energy_above_hull_meV_per_atom": 0, "magnetic_order": "none"}, "notes_on_the_results": {"notes": ["The gradient at Pd1 and Pd2 is what is left of large parts that cancel. In our repeats of gradients over 0.3 × 10²¹ V/m² that passed our other checks, our DFT code's and VASP's sizes differed by over a quarter at 3 of 36 sites of Pd and 12 of 55 of Pt.", "At Pd1 and Pd2, a coarser mesh of k-points may change the gradient by up to a quarter, or by 0.04 × 10²¹ V/m² where it is small."]}, "run_times": {"this_property": ["Our DFT code, r²SCAN single point with electric field gradients (12 atoms, 1,056 k-points): 13 s on 16 vCPUs (AMD EPYC).", "Our DFT code, r²SCAN single point with electric field gradients (12 atoms, 490 k-points): 19 s on 4 vCPUs (AMD EPYC).", "Together these used 4.7 vCPU-minutes."]}}